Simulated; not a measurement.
{"formula": "CaO2", "space_group": "Pna2_1", "property": "infrared spectrum", "method": {"name": "r²SCAN, from the harmonic vibrations at Γ and the Born charges", "program": "dft", "known_error": "In our tests of r²SCAN on 200 measured infrared and Raman lines of 41 crystals, half of the frequencies were within 1.6% and nine in ten within 7%, soft ones worst, but no intensity was compared with a measurement."}, "notes": ["By symmetry, the optical modes are 9A2, seen in Raman spectra alone; and 8A1 + 8B1 + 8B2, seen in both Raman and infrared spectra.", "Only a few kinds of bond are examined in naming a mode's motion, so it may also stretch others.", "The lines are at their harmonic, transverse frequencies. Stability away from Γ wasn't calculated. Intensities are areas, averaged over directions and for a mole of the formula as it's written. A relative one has the largest as 100, and is null where symmetry forbids the line. Brackets give the direction of the field that is absorbed. Only the main shares of the kinetic energy are given.", "The remaining notes are on the crystal's structure and ground state.", "The gap in r²SCAN is typically 20 to 30% too narrow, by our tests."], "caution": "Some of these results are doubtful; see the notes after them.", "structure": {"cell": {"a": 7.035, "b": 3.581, "c": 5.908}, "sites": [["Ca", "4a", 0.1264, 0.1534, 0], ["O", "4a", 0.081, 0.3492, 0.3933], ["O", "4a", 0.1653, 0.1592, 0.5946]], "relaxed_in": "r²SCAN", "starting_structure": "a calculated one from the Open Quantum Materials Database"}, "values": {"infrared_active_lines": 24, "strongest_line_cm-1": 302, "its_intensity_km_per_mol": 167, "total_intensity_km_per_mol": 975, "highest_polar_longitudinal_frequency_cm-1": 888, "lines": [{"frequency_cm-1": 139, "symmetry": "A1 (∥ c)", "relative_intensity": 0, "raman_active": true, "kinetic_energy": "Ca 63%, O 37%"}, {"frequency_cm-1": 139, "symmetry": "A2", "relative_intensity": null, "raman_active": true, "kinetic_energy": "Ca 68%, O 32%"}, {"frequency_cm-1": 177, "symmetry": "A2", "relative_intensity": null, "raman_active": true, "kinetic_energy": "Ca 77%, O 23%"}, {"frequency_cm-1": 182, "symmetry": "B1 (∥ a)", "relative_intensity": 0, "raman_active": true, "kinetic_energy": "Ca 88%"}, {"frequency_cm-1": 184, "symmetry": "A1 (∥ c)", "relative_intensity": 0, "raman_active": true, "kinetic_energy": "Ca 90%"}, {"frequency_cm-1": 184, "symmetry": "B2 (∥ b)", "relative_intensity": 1, "raman_active": true, "kinetic_energy": "Ca 66%, O 34%"}, {"frequency_cm-1": 208, "symmetry": "B2 (∥ b)", "relative_intensity": 13, "raman_active": true, "kinetic_energy": "O 80%, Ca 20%"}, {"frequency_cm-1": 231, "symmetry": "A1 (∥ c)", "relative_intensity": 77, "raman_active": true, "kinetic_energy": "O 69%, Ca 31%", "motion": "shifts O₂ groups"}, {"frequency_cm-1": 233, "symmetry": "A2", "relative_intensity": null, "raman_active": true, "kinetic_energy": "O 96%", "motion": "shifts O₂ groups"}, {"frequency_cm-1": 248, "symmetry": "B1 (∥ a)", "relative_intensity": 12, "raman_active": true, "kinetic_energy": "O 59%, Ca 41%", "motion": "shifts O₂ groups"}, {"frequency_cm-1": 261, "symmetry": "B1 (∥ a)", "relative_intensity": 22, "raman_active": true, "kinetic_energy": "O 53%, Ca 47%"}, {"frequency_cm-1": 266, "symmetry": "B2 (∥ b)", "relative_intensity": 10, "raman_active": true, "kinetic_energy": "Ca 51%, O 49%"}, {"frequency_cm-1": 267, "symmetry": "A2", "relative_intensity": null, "raman_active": true, "kinetic_energy": "O 57%, Ca 43%"}, {"frequency_cm-1": 277, "symmetry": "A1 (∥ c)", "relative_intensity": 87, "raman_active": true, "kinetic_energy": "O 76%, Ca 24%", "motion": "shifts O₂ groups"}, {"frequency_cm-1": 283, "symmetry": "B1 (∥ a)", "relative_intensity": 70, "raman_active": true, "kinetic_energy": "O 70%, Ca 30%", "motion": "shifts O₂ groups"}, {"frequency_cm-1": 298, "symmetry": "A2", "relative_intensity": null, "raman_active": true, "kinetic_energy": "O 70%, Ca 30%"}, {"frequency_cm-1": 302, "symmetry": "B2 (∥ b)", "relative_intensity": 100, "raman_active": true, "kinetic_energy": "O 73%, Ca 27%", "motion": "shifts O₂ groups"}, {"frequency_cm-1": 311, "symmetry": "A2", "relative_intensity": null, "raman_active": true, "kinetic_energy": "O 70%, Ca 30%"}, {"frequency_cm-1": 313, "symmetry": "A1 (∥ c)", "relative_intensity": 1, "raman_active": true, "kinetic_energy": "O 83%, Ca 17%"}, {"frequency_cm-1": 314, "symmetry": "B1 (∥ a)", "relative_intensity": 82, "raman_active": true, "kinetic_energy": "O 79%, Ca 21%"}, {"frequency_cm-1": 324, "symmetry": "B2 (∥ b)", "relative_intensity": 69, "raman_active": true, "kinetic_energy": "O 68%, Ca 32%"}, {"frequency_cm-1": 330, "symmetry": "A1 (∥ c)", "relative_intensity": 6, "raman_active": true, "kinetic_energy": "O 87%", "motion": "turns O₂ groups"}, {"frequency_cm-1": 338, "symmetry": "B2 (∥ b)", "relative_intensity": 0, "raman_active": true, "kinetic_energy": "O 77%, Ca 23%", "motion": "turns O₂ groups"}, {"frequency_cm-1": 339, "symmetry": "A2", "relative_intensity": null, "raman_active": true, "kinetic_energy": "O 80%, Ca 20%"}, {"frequency_cm-1": 345, "symmetry": "B1 (∥ a)", "relative_intensity": 5, "raman_active": true, "kinetic_energy": "O 95%", "motion": "turns O₂ groups"}, {"frequency_cm-1": 360, "symmetry": "A1 (∥ c)", "relative_intensity": 0, "raman_active": true, "kinetic_energy": "O 94%", "motion": "turns O₂ groups"}, {"frequency_cm-1": 361, "symmetry": "B1 (∥ a)", "relative_intensity": 19, "raman_active": true, "kinetic_energy": "O 88%", "motion": "turns O₂ groups"}, {"frequency_cm-1": 399, "symmetry": "B2 (∥ b)", "relative_intensity": 6, "raman_active": true, "kinetic_energy": "O 75%, Ca 25%", "motion": "shifts O₂ groups"}, {"frequency_cm-1": 404, "symmetry": "A2", "relative_intensity": null, "raman_active": true, "kinetic_energy": "O 73%, Ca 27%", "motion": "shifts O₂ groups"}, {"frequency_cm-1": 866, "symmetry": "B1 (∥ a)", "relative_intensity": 1, "raman_active": true, "kinetic_energy": "O 100%", "motion": "stretches O–O"}, {"frequency_cm-1": 871, "symmetry": "A2", "relative_intensity": null, "raman_active": true, "kinetic_energy": "O 100%", "motion": "stretches O–O"}, {"frequency_cm-1": 882, "symmetry": "B2 (∥ b)", "relative_intensity": 0, "raman_active": true, "kinetic_energy": "O 100%", "motion": "stretches O–O"}, {"frequency_cm-1": 888, "symmetry": "A1 (∥ c)", "relative_intensity": 0, "raman_active": true, "kinetic_energy": "O 100%", "motion": "stretches O–O"}]}, "ground_state": {"method": "r²SCAN", "program": "dft", "energy_above_hull_meV_per_atom": 0, "magnetic_order": "none"}, "notes_on_the_results": {"notes": ["The second strongest line, at 277 cm⁻¹, is 87% as strong as the strongest, so a small error could make them change places.", "The Born charges, as means over directions and each element's atoms, are 2.42 for Ca and −1.21 for O. A line's dipole needn't follow from the mean Born charges, since their principal values run from −1.40 to −0.87 for O."]}, "run_times": {"this_property": ["r²SCAN DFPT Γ-point phonons, permittivity and Born charges with their ground state (12 atoms, 60 k-points, further k-points of its own for the field's response): 19 s on 16 vCPUs (AMD EPYC)."]}}